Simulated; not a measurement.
{"formula": "K4La3NpTe8", "space_group": "R-3m", "property": "orbital make-up of the electronic states", "method": {"name": "r²SCAN+rVV10, with Löwdin's projections of the states", "program": "our DFT code", "known_error": "In our tests on 61 crystals, our DFT code and VASP agreed within 0.05 eV on a centre and 1 point on a share nine times in ten, but another choice of orbitals often changes a share by 10 to 60% of itself, and typically moves a centre by 0.1 eV, or by 0.3 for an early metal's d and 0.7 for a metal's p."}, "notes": ["Our DFT code projects the states on free atoms' orbitals, made orthogonal by Löwdin's method, and our own script averages over energy, so counts and shares are approximate.", "A shell's centre is the mean energy of the middle 80% of its filled states, over all its element's atoms, and its marks are the means around their 10% and 90% points. Its count includes its share of the bonds, so a formally empty shell has one too.", "Energies are from the valence-band top, and states are counted down to −12 eV, or −17 for K 3p, La 5d, Np 6d, Te 5s and Te 5p. A shell may have gaps between its marks, so its centre is a mean and needn't be a level. Weight in a distant band can pull a mark far out, and the centre too.", "In reality the 5f states of Np are much changed by spin–orbit coupling and by correlation, which are left out, so their figures are only a rough guide.", "The shares of the highest filled and the lowest empty state are means over any states that are degenerate with them. Those within 0.3 eV can differ, since a flatter band nearby can outweigh that state.", "The rest of the states lies in shells that aren't named, such as most elements' outer s, or in no orbital, as between the atoms. Most metals' empty p shells aren't projected on, so their neighbours' counts and shares take in part of that weight.", "The d shells of La and Np are wide enough to take in part of the neighbours' states, so their weight in the filled states can be too high.", "The f shell of La is empty in the free atom, so its count is mixed in from other states, and its weight in the filled states depends much on the projection.", "These states are calculated without spin–orbit coupling, which would split Te 5p.", "The remaining notes are on the crystal's structure and ground state.", "A partly filled 5f shell has several states in r²SCAN, and a calculation can end in one that is up to 0.1 eV per atom above the lowest, with another gap and another ranking of the magnetic orders.", "The ground state's moments on neptunium are the spins alone, without the orbital moments that spin–orbit coupling brings. The real moments on neptunium, and their order, may be quite different, or they may vanish.", "With moments on an open 5f shell, the gap in r²SCAN+rVV10 was typically one to two thirds of HSE06's in our tests, both without spin–orbit coupling, which may narrow them.", "With spin–orbit coupling a gap in r²SCAN+rVV10 is usually too narrow, so it needn't be nearer the real one than the gap without.", "r²SCAN+rVV10 can choose the wrong magnetic order, or give one to a crystal that really has none."], "caution": "The crystal's structure or ground state is in some doubt; see the notes after the results.", "values": {"filled_shells": {"K 3p": {"electrons_per_atom": 6.0, "centre_eV": -13.98, "lower_mark_eV": -14.1, "upper_mark_eV": -13.9}, "La 5d": {"electrons_per_atom": 1.8, "centre_eV": null, "lower_mark_eV": null, "upper_mark_eV": -1.5}, "La 4f": {"electrons_per_atom": 0.2, "centre_eV": -1.32, "lower_mark_eV": -3.3, "upper_mark_eV": -0.7}, "Np 6d": {"electrons_per_atom": 1.9, "centre_eV": null, "lower_mark_eV": null, "upper_mark_eV": -1.6}, "Np 5f": {"electrons_per_atom": 4.2, "centre_eV": -0.56, "lower_mark_eV": -1.5, "upper_mark_eV": -0.2}, "Te 5s": {"electrons_per_atom": 1.7, "centre_eV": -10.24, "lower_mark_eV": -10.5, "upper_mark_eV": -10.1}, "Te 5p": {"electrons_per_atom": 4.8, "centre_eV": -1.85, "lower_mark_eV": -2.8, "upper_mark_eV": -1.1}}, "shares_within_0.3_eV_of_the_valence_band_top_percent": {"Np 5f": 62, "Te 5p": 29, "La 5d": 4, "La 4f": 2, "the rest": 1}, "shares_within_0.3_eV_of_the_conduction_band_bottom_percent": {"La 5d": 54, "Np 6d": 17, "Te 5p": 7, "Np 5f": 6, "La 4f": 2, "the rest": 13}, "shares_of_the_highest_filled_state_percent": {"Np 5f": 49, "Te 5p": 45, "La 4f": 5, "the rest": 1}, "shares_of_the_lowest_empty_state_percent": {"La 5d": 55, "Np 6d": 25, "Te 5p": 6, "the rest": 13}, "other_spins_edge_below_the_valence_band_top_eV": 0.63, "other_spins_edge_above_the_conduction_band_bottom_eV": 0.13, "top_and_bottom_have_opposite_spins": false}, "structure": {"cell": {"a": 9.329, "c": 24.194}, "sites": [["K", "3a", 0, 0, 0], ["K", "9e", 0.5, 0, 0], ["La", "9d", 0.5, 0, 0.5], ["Np", "3b", 0, 0, 0.5], ["Te", "6c", 0, 0, 0.2406], ["Te", "18h", 0.1645, 0.8355, 0.5729]], "relaxed_in": "r²SCAN+rVV10", "starting_structure": "a calculated one from the Alexandria database"}, "ground_state": {"method": "r²SCAN+rVV10", "program": "our DFT code", "energy_above_hull_meV_per_atom": 0, "magnetic_order": "ferromagnetic", "kind_of_order_is_decided_in_this_method": false}, "notes_on_the_results": {"notes": ["Part of La 5d lies far down, among the s bands, which pull its lower mark down to −8.6 eV, and can pull its centre too, which comes out at −2.59 eV, so neither is given as a value.", "Part of Np 6d lies far down, among the s bands, which pull its lower mark down to −10.1 eV, and can pull its centre too, which comes out at −2.93 eV, so neither is given as a value.", "The highest energy at which K 3p holds most of the states is −13.92 eV, and the next band begins 3.05 eV above that.", "The remaining notes are on the crystal's structure and ground state.", "The magnetic order is undecided, since the states that were compared may fill their orbitals differently."]}, "run_times": {"this_property": ["Our DFT code, r²SCAN+rVV10 single point with density of states (16 atoms, 4×4×4 k-mesh, 8×8×8 k-mesh for the density of states, spin-polarised): 3.1 min on 16 vCPUs (Intel Xeon)."]}}